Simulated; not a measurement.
{"formula": "Ba2InNbO6", "space_group": "P4/mmm", "property": "electric field gradients and quadrupole couplings", "method": {"name": "r²SCAN", "program": "dft", "known_error": "In our tests on 74 crystals, 83 quadrupole couplings of various elements lay typically 10% from the measured ones, and within 25% four times in five, though small ones can be far off."}, "notes": ["The gradients are for atoms at rest. Vzz is the tensor's principal value of largest size. A coupling is the size of eQVzz/h, for the isotope's tabulated quadrupole moment Q (Stone, IAEA, INDC(NDS)-0833, 2021). A site's number counts its element's sites in the structure's order.", "Spin–orbit coupling is left out, which can move the gradients at and beside In. In our tests it moved some heavy elements' by next to nothing, and Bi's in Bi₂Se₃ by over half.", "The remaining notes are on the crystal's structure and ground state.", "The gap of an oxide of Zn, Cd, In or tetravalent Sn in r²SCAN is often half the real one."], "structure": {"cell": {"a": 4.141, "c": 8.43}, "sites": [["Ba", "2g", 0, 0, 0.2321], ["In", "1c", 0.5, 0.5, 0], ["Nb", "1d", 0.5, 0.5, 0.5], ["O", "2e", 0, 0.5, 0.5], ["O", "2f", 0, 0.5, 0], ["O", "2h", 0.5, 0.5, 0.2712]], "relaxed_in": "r²SCAN", "starting_structure": "a calculated one from the Alexandria database"}, "values": {"sites": {"Ba": {"Vzz_1e21_V_per_m2": -1.3, "asymmetry": 0.0, "isotope": "137Ba", "quadrupole_coupling_size_MHz": 7.44, "highest_NQR_line_MHz": 3.72}, "In": {"Vzz_1e21_V_per_m2": 18.8, "asymmetry": 0.0, "Vzz_axis": "along c (towards a neighbouring O)", "isotope": "115In", "quadrupole_coupling_size_MHz": 352, "highest_NQR_line_MHz": 58.6}, "Nb": {"Vzz_1e21_V_per_m2": -19.3, "asymmetry": 0.0, "isotope": "93Nb", "quadrupole_coupling_size_MHz": 149, "highest_NQR_line_MHz": 24.8}, "O1": {"Vzz_1e21_V_per_m2": -3.47, "asymmetry": 0.69, "isotope": "17O", "quadrupole_coupling_size_MHz": 2.15, "highest_NQR_line_MHz": 0.598}, "O2": {"Vzz_1e21_V_per_m2": 6.85, "asymmetry": 0.28, "isotope": "17O", "quadrupole_coupling_size_MHz": 4.24, "highest_NQR_line_MHz": 1.25}, "O3": {"Vzz_1e21_V_per_m2": -0.034, "asymmetry": 0.0, "isotope": "17O", "quadrupole_coupling_size_MHz": 0.021, "highest_NQR_line_MHz": 0.006}}}, "ground_state": {"method": "r²SCAN", "program": "dft", "energy_above_hull_meV_per_atom": 64, "magnetic_order": "none"}, "notes_on_the_results": {"notes": ["By Löwdin's projections, In's p orbital along the axis of Vzz holds 0.41 electrons, and the two across it 0.43 each on average. These counts move charge from anions to cations, so they compare only between sites with like neighbours, and to about 0.03 electron. In our tests an imbalance of under 0.2 electron followed the gradient poorly.", "The remaining notes are on the crystal's structure and ground state.", "The crystal lies 64 meV per atom above another structure of this formula, one from the Materials Project in space group Fm-3m."]}, "run_times": {"this_property": ["r²SCAN single point with electric field gradients (10 atoms, 294 k-points): 10 s on 4 vCPUs (AMD EPYC).", "r²SCAN single point (10 atoms, 294 k-points): 11 s on 4 vCPUs (AMD EPYC).", "Together these used 84 vCPU-seconds."]}}